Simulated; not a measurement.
{"formula": "Nd2Pt2O7", "space_group": "Fd-3m", "property": "band gap", "method": {"name": "HSE06, without phonons or spin–orbit coupling, but for the values that name the coupling", "program": "our DFT code", "known_error": "We have no test on such crystals, and in our tests on nine compounds of Pd, Pt or Ir without moments, none an oxide, fluoride or chloride, HSE06 missed the measured gap by 0.3 eV on average, either way."}, "notes": ["If this gap lies between the filled and the empty d levels of Pt, excitations within that shell can absorb light far below it.", "Real 4f levels can lie within the gap, and absorb light below it.", "The remaining notes are on the crystal's structure and ground state.", "Nd is calculated as trivalent, with its 4f electrons held in the core, so their moment and levels are left out. Its PAW file is pslibrary's, regenerated with an added f projector that was set by agreement with VASP.", "The ground state's values with spin–orbit coupling are our DFT code's without it, plus the changes that VASP finds in r²SCAN, since our DFT code can't add it with our PAW files that hold 4f electrons in the core."], "structure": {"origin_choice": 2, "cell": {"a": 10.428}, "sites": [["Nd", "16c", 0, 0, 0], ["Pt", "16d", 0.5, 0.5, 0.5], ["O", "8a", 0.125, 0.125, 0.125], ["O", "48f", 0.4161, 0.125, 0.125]], "relaxed_in": "r²SCAN", "starting_structure": "a measured one from the Crystallography Open Database"}, "values": {"band_gap_eV": 2.67, "gap_type": "indirect", "valence_top_at": "X", "conduction_bottom_at": "Γ", "least_direct_gap_eV": 3.14, "least_direct_gap_at": "Γ", "band_gap_with_spin_orbit_eV": 2.6, "least_direct_gap_with_spin_orbit_eV": 2.86}, "ground_state": {"method": "r²SCAN", "program": "our DFT code", "energy_above_hull_meV_per_atom": 0, "band_gap_eV": 1.38, "band_gap_with_spin_orbit_eV": 1.31, "magnetic_order_without_4f_moments": "none"}, "notes_on_the_results": {"notes": ["The gap with spin–orbit coupling is HSE06's, less the 0.07 eV that the coupling takes from the gap in VASP's r²SCAN on this structure. That is only an estimate. The least direct gap with it is estimated in the same way. The coupling can't be added in our DFT code, since our PAW files with 4f electrons in the core are only scalar-relativistic."]}, "run_times": {"this_property": ["Our DFT code, HSE06 single point (22 atoms, 4×4×4 k-mesh): 28 s on 16 vCPUs (AMD EPYC)."]}}